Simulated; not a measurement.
{"formula": "BiSc3N2", "space_group": "P6_3/mmc", "property": "relaxed structure and formation energy", "method": {"name": "r²SCAN", "program": "our DFT code", "known_error": "On compounds other than oxides and halides in our tests, it missed measured formation enthalpies by 0.06 eV per atom and volumes by 1.6% on average. Its competing phases and elements may have used any of our builds. Put on one zero, their energies agreed within 0.13 meV per atom in nine of ten, but about one magnetic run in fifty ended in another state."}, "notes": ["A learned potential took the relaxation's first steps, and DFT finished it. No distortion of lower symmetry was looked for, except any that an order of spins or orbitals brings, so the crystal may be unstable against one.", "The values with spin–orbit coupling rest on a further run, with no atom moved. All the others leave it out. In our tests on six compounds, our DFT code and VASP differed by 0.01 eV per atom on average in the coupling's effect on the formation energy.", "The hull is built from a list of measured and predicted phases of these elements, in the same method. Most of those were relaxed by a learned potential and then loosely by DFT, which in a few left the potential's cell as it was.", "In our tests the cohesive energies of 22 transition metals missed by 0.4 eV per atom on average, and a compound carries its elements' errors in proportion.", "Without spin–orbit coupling, which lowers free atoms of Tl, Pb, Bi and Po, the cohesive energy is too high.", "The states at the Fermi level are averaged over about 0.1 eV.", "A label such as Sc1 counts that element's sites, in the structure's order.", "The formation energy is relative to rhombohedral Bi, hcp Sc (ferromagnetic in r²SCAN, unlike the real metal; the moments lower that metal by about 40 meV per Sc atom) and N₂ molecules.", "Our list of phases has no other structure of this formula, so none was compared."], "structure": {"cell": {"a": 3.321, "c": 19.421}, "sites": [["Bi", "2b", 0, 0, 0.25], ["Sc", "2a", 0, 0, 0], ["Sc", "4f", "1/3", "2/3", 0.1237], ["N", "4f", "1/3", "2/3", 0.5686]], "relaxed_in": "r²SCAN", "before_relaxation": {"source": "a calculated one from the Open Quantum Materials Database", "space_group": "P6_3/mmc", "cell": {"a": 3.312, "c": 19.516}, "sites": [["Bi", "2b", 0, 0, 0.25], ["Sc", "2a", 0, 0, 0], ["Sc", "4f", "1/3", "2/3", 0.1234], ["N", "4f", "1/3", "2/3", 0.5684]]}}, "values": {"formation_energy_eV_per_atom": -1.576, "energy_above_hull_meV_per_atom": 160, "cohesive_energy_eV_per_atom": 5.57, "band_gap_eV": 0.0, "states_at_fermi_level_per_eV_per_atom": 0.39, "unenhanced_sommerfeld_coefficient_mJ_per_K2_per_mol_of_atoms": 0.93, "density_g_per_cm3": 6.66, "volume_Å3_per_atom": 15.46, "magnetic_order": "none", "formation_energy_with_spin_orbit_eV_per_atom": -1.564, "band_gap_with_spin_orbit_eV": 0.0, "states_at_fermi_level_with_spin_orbit_per_eV_per_atom": 0.4, "dimensions_of_bonding": 3, "is_polar": false, "nearest_neighbours_Å": {"Sc–N": 2.2, "Bi–Sc": 3.11}, "neighbours": {"Bi": "6 Sc at 3.11 Å and 6 Bi at 3.32 Å [anticuboctahedron]", "Sc1": "6 N at 2.33 Å and 12 Sc (6 at 3.07 and 6 at 3.32 Å) [ScN₆ octahedron]", "Sc2": "3 N at 2.20 Å, 9 Sc (3 at 3.07 and 6 at 3.32 Å) and 3 Bi at 3.11 Å", "N": "6 Sc (3 at 2.20 and 3 at 2.33 Å) [NSc₆ octahedron, angles 85 to 98°]"}, "lowest_mixture_of_other_formulas": [{"formula": "ScN", "space_group": "Fm-3m", "share_of_atoms": 0.667, "formation_energy_eV_per_atom": -2.18, "structure_is_from": "the Materials Project"}, {"formula": "ScBi", "space_group": "P6_3/mmc", "share_of_atoms": 0.333, "formation_energy_eV_per_atom": -0.85, "structure_is_from": "our own calculations"}], "energy_above_that_mixture_meV_per_atom": 160}, "notes_on_the_results": {"notes": ["Through its 6 N, Sc1 shares edges with 12 Sc, and corners with 6 Sc (Sc–N–Sc 174°). Through its 3 N, Sc2 shares edges with 3 Sc, and corners with 9 Sc (Sc–N–Sc 98 to 174°). That count leaves out Bi.", "No lower state came from starting with parallel spins."]}, "run_times": {"relaxation_and_ground_state": ["The learned potential PET-MAD, first guess at the structure, which DFT may not use (12 atoms): 9 s on 4 vCPUs (Intel Xeon).", "Our DFT code, r²SCAN single point, 5 runs (12 atoms): from 13 s (98 k-points, spin-polarised) to 28 s (675 k-points) on 4 vCPUs (Intel Xeon), summing to 1.7 min.", "Our DFT code, r²SCAN relaxation (12 atoms, 242 k-points, 6 steps): 12 s on 16 vCPUs (Intel Xeon).", "Our DFT code, r²SCAN single point with band energies (12 atoms, 288 k-points, bands at 138 k-points): 7 s on 16 vCPUs (AMD EPYC).", "Our DFT code, r²SCAN single point with density of states (12 atoms, 162 k-points, 1,296-point k-mesh for the density of states): 22 s on 4 vCPUs (Intel Xeon).", "Our DFT code, r²SCAN+SOC single point with density of states (12 atoms, 162 k-points, 1,296-point k-mesh for the density of states): 21 s on 16 vCPUs (Intel Xeon).", "Together these used 19 vCPU-minutes."]}}